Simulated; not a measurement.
{"formula": "Zn2Ga2Al3", "space_group": "P-1", "property": "electric field gradients and quadrupole couplings", "method": {"name": "r²SCAN", "program": "dft", "known_error": "In our tests on 74 crystals, 83 quadrupole couplings of various elements lay typically 10% from the measured ones, and within 25% four times in five, though small ones can be far off."}, "notes": ["The gradients are for atoms at rest. Vzz is the tensor's principal value of largest size. A coupling is the size of eQVzz/h, for the isotope's tabulated quadrupole moment Q (Stone, IAEA, INDC(NDS)-0833, 2021). A site's number counts its element's sites in the structure's order.", "The remaining notes are on the crystal's structure and ground state.", "The crystal's structure is within 0.1 Å of space group C2/m."], "caution": "Some of these results are doubtful; see the notes after them.", "values": {"sites": {"Zn": {"Vzz_1e21_V_per_m2": 1.68, "asymmetry": 0.07, "isotope": "67Zn", "quadrupole_coupling_size_MHz": 4.96, "highest_NQR_line_MHz": 1.49}, "Ga": {"Vzz_1e21_V_per_m2": -1.45, "asymmetry": 0.95, "isotope": "69Ga", "quadrupole_coupling_size_MHz": 6.0, "highest_NQR_line_MHz": 3.42}, "Al1": {"Vzz_1e21_V_per_m2": 1.34, "asymmetry": 0.44, "Vzz_axis": "at 88° to its shortest bond (to Zn)", "isotope": "27Al", "quadrupole_coupling_size_MHz": 4.76, "highest_NQR_line_MHz": 1.38}, "Al2": {"Vzz_1e21_V_per_m2": -0.83, "asymmetry": 0.05, "Vzz_axis": "along a", "isotope": "27Al", "quadrupole_coupling_size_MHz": 2.94, "highest_NQR_line_MHz": 0.883}}}, "structure": {"cell": {"a": 4.684, "b": 4.894, "c": 6.147, "alpha": 106.16, "beta": 105.2, "gamma": 107.73}, "sites": [["Zn", "2i", 0.3807, 0.8803, 0.7618], ["Ga", "2i", 0.1214, 0.6218, 0.2443], ["Al", "1a", 0, 0, 0], ["Al", "2i", 0.2594, 0.2592, 0.5189]], "relaxed_in": "r²SCAN", "starting_structure": "a calculated one from the Alexandria database"}, "ground_state": {"method": "r²SCAN", "program": "dft", "energy_above_hull_meV_per_atom": 93, "magnetic_order": "none"}, "notes_on_the_results": {"notes": ["By Löwdin's projections, Al1's p orbital along the axis of Vzz holds 0.63 electrons, and the two across it 0.86 each on average; Al2's p orbital along the axis of Vzz holds 0.78 electrons, and the two across it 0.72 each on average. These counts move charge from anions to cations, so they compare only between sites with like neighbours, and to about 0.03 electron. In our tests such counts followed large changes of a gradient, but not always those of about 10%.", "At Zn and Ga, a coarser mesh of k-points may change the gradient by up to a quarter, or by 0.04 × 10²¹ V/m² where it is small.", "Where the asymmetry is near 1, Vzz's sign and axis say little."]}, "run_times": {"this_property": ["r²SCAN single point with electric field gradients, 2 runs (7 atoms): 12 s (1,815 k-points) and 71 s (3,672 k-points) on 16 vCPUs.", "r²SCAN single point (7 atoms, 792 k-points): 17 s on 16 vCPUs (Intel Xeon).", "Together these used 27 vCPU-minutes."]}}